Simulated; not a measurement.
{"step": "Co(CO)* → Co* + CO*", "face": "Co(0001)", "about": "Part of a network of reactions for the thermal atomic layer deposition of Co on itself. The slab was cut from the crystal at rev-vdW-DF2's lattice (a = 2.478, c = 4.003 Å), and is 6.0 Å thick, with its lowest 50% of atoms held. It's a magnet in rev-vdW-DF2, with up to 1.7 μB on an atom, and the learned potentials that proposed its structures take no spin. In rev-vdW-DF2's tests of this slab with Cl, CO and an adatom, a finer k-mesh than the energies' moved an energy of adsorption by up to 0.02 eV (1.2%), a wider cell (where the site was the same) by 0.01 eV (0.7%), and more held layers by 0.02 eV (0.9%), where the percentages are of those energies' mean size. r²SCAN+rVV10 makes the clean slab a stronger magnet than rev-vdW-DF2 does (1.80 μB an atom against 1.67), and can stand apart on it: counted from CH₄ and H₂, it puts a C atom 0.67 eV higher, against at most 0.13 on the pure metals without spin.", "method": "Plane-wave PAW DFT in our DFT code. rev-vdW-DF2 made the structures and vibrations, from starts that learned potentials proposed, and r²SCAN+rVV10, optB88-vdW and RPBE are single points on those structures. optB88-vdW is close kin to rev-vdW-DF2, so their agreement shows little, and RPBE has no dispersion, so it binds large fragments too weakly. A star marks what is adsorbed. Each fragment is alone in its cell on a clean face, where a film that grows is crowded and rough. Energies are electronic, with no zero-point energy unless they say so. The slab is Co64, with its lowest 32 atoms held, in a cell of 0.85 nm² by 22.5 Å, with a dipole correction. Its k-mesh is 2×2 shifted for structures and 3×3 shifted for energies, which are extrapolated from a Gaussian smearing of 0.2 eV. Each energy had a search for lower electronic states. rev-vdW-DF2's also tested for a magnet, and the other methods have spin only where it found one. Wavenumbers are with the slab held still, so by the reduced mass the stretch of a bond to one of its atoms is too low, by up to about half where that atom is much the lighter. Reactants and products are each at their lowest found, and apart, from runs that aren't among those timed here. Atoms count as bonded within 1.22 times the sum of their covalent radii plus 0.1 Å, and hollows of different stacking aren't told apart.", "search": "The learned potential PET-MAD began 18 scans and 40 guesses with the bonds half made, and refined the lowest, which it also tried at 24 other places. Another learned potential climbed from 32 copies of the lowest tops. DFT tried 3 of the lowest paths, and a lower one may exist. Moves between sites and conformers are taken to be faster than the step. One calculator jumped between all these structures, which is the likely cause of any warning on its trajectory's energy.", "known_errors": ["Against 15 barriers of small molecules on Ru, Rh, Ir and NiAl, derived from measurements (three are those of functionals that match molecular beams, one of them RPBE), the mean absolute error was 0.41 eV (46% of the mean size) in rev-vdW-DF2, 0.50 (55%) in r²SCAN+rVV10, 0.35 (39%) in optB88-vdW and 0.16 (18%) in RPBE. On average rev-vdW-DF2 put the 7 from the gas 0.56 eV (77%) too low, the 5 splittings on the surface 0.29 eV (31%) too low and the 3 recombinations 0.28 eV (22%) too high. In rev-vdW-DF2, 29 differences between them of over 0.2 eV (0.87 on average) were 58% off, and 86% had the right sign. So rev-vdW-DF2 missed our pass mark (0.2 eV and 25%, with differences under 50% off and 85% right in sign). RPBE met it. Trends between faces are barely tested. No measured case had a halogen, a precursor or a large ligand, or was on Mo or a silicide.", "In all 26 whole reactions that were checked against tabulated enthalpies (of metal halides, carbonyls and RuO₄), all four methods put the way from the gaseous precursor to the film too far uphill, by a mean 1.6 to 1.9 eV a molecule (47% to 57% of the mean size). Their spread doesn't show this error, and how it's shared among the steps is unknown.", "A random 162 steps were searched again on PET-MAD alone, about three times as hard and from another seed. In rev-vdW-DF2 its top was over 0.1 eV lower (about 14% of a typical barrier) in 24, and that much higher in 11. Only 10 of the lower ones were converged saddles that lead to the products, and those were at most 0.5 eV lower.", "As a test of the program alone, VASP made r²SCAN+rVV10 single points on the same structures for 1099 steps of smaller fragments without spin. Its barriers differed from our DFT code's by a mean 0.004 eV (0.6% of their mean size), and by at most 0.03."], "outcome": "The top is a saddle that was converged on DFT's forces, with a negative curvature along its mode. DFT relaxations from its two sides gave the structures before and after it. Those could stop at 0.05 eV/Å, so either may be a shelf and no true minimum.", "top_above_the_reactants_eV": {"rev-vdW-DF2": 0.08, "r²SCAN+rVV10": 0.04, "optB88-vdW": 0.05, "RPBE": -0.03, "range": "0.11 eV, of values near zero (0.04 eV without RPBE)"}, "reaction_energy_eV": {"rev-vdW-DF2": -0.07, "r²SCAN+rVV10": -0.07, "optB88-vdW": -0.1, "RPBE": -0.18, "range": "0.11 eV, 105% of their mean size (0.03 eV without RPBE)", "signs": "agree"}, "rates": {"about": "By transition-state theory, at kT/h over the highest in free energy of the top and the two sides, with no tunnelling, diffusion or count of equivalent paths. Where two fragments meet, a constant is per site, and is to be multiplied by both coverages. The adsorbate's atoms vibrate harmonically on a rigid slab, with imaginary modes and those under 50 cm⁻¹ raised to that, which understates the entropy of what is loosely bound.", "°C": [200, 300, 400], "forward": {"rev-vdW-DF2_zero_point_change_to_the_top_eV": 0.0, "rev-vdW-DF2_prefactor_over_the_top_at_300_°C_per_s": "5.0e+12", "log10_rate_constant_per_s": {"rev-vdW-DF2": [11.8, 12.0, 12.1], "r²SCAN+rVV10": [12.2, 12.3, 12.4], "optB88-vdW": [12.1, 12.2, 12.3], "RPBE": [13.0, 12.9, 12.9], "range": [1.2, 0.9, 0.8], "range_without_RPBE": [0.4, 0.3, 0.3]}}, "backward": {"rev-vdW-DF2_zero_point_change_to_the_top_eV": 0.0, "rev-vdW-DF2_prefactor_over_the_top_at_300_°C_per_s": "1.8e+12", "log10_rate_constant_per_s": {"rev-vdW-DF2": [10.6, 10.9, 11.1], "r²SCAN+rVV10": [11.1, 11.3, 11.4], "optB88-vdW": [10.7, 10.9, 11.1], "RPBE": [10.6, 10.9, 11.1], "range": [0.5, 0.4, 0.3], "range_without_RPBE": [0.5, 0.4, 0.3]}}}, "in_rev-vdW-DF2": {"apart": {"Co(CO)*": "Co to 3 Co; C to 3 Co", "Co*": "Co to 3 Co", "CO*": "C to 3 Co"}, "along_the_path": {"before": {"eV_against_the_top_on_the_structures_mesh": -0.1, "parting_Co1–O3_Å": 2.07, "bonded": "Co to 3 Co; C to 3 Co"}, "top": {"eV_against_the_top_on_the_structures_mesh": 0.0, "parting_Co1–O3_Å": 2.92, "bonded": "Co to 3 Co; C to 2 Co"}, "after": {"eV_against_the_top_on_the_structures_mesh": -0.07, "parting_Co1–O3_Å": 3.34, "bonded": "Co to 3 Co; C to 3 Co"}}, "at_the_top": {"bonds_to_the_slab_Å": {"Co1–Co(s)": [2.21, 2.24, 2.29], "C2–Co(s)": [1.87, 1.91]}, "own_bonds_Å": {"C2–O3": 1.19}, "bader_charge_e": -0.31, "bader_charges_e": {"Co1": 0.19, "C2": 0.6, "O3": -1.09}, "work_function_eV": {"clean": 5.21, "with_it": 5.06}, "d_band_centre_of_the_bonded_atoms_when_clean_eV": -1.39, "moment_of_the_cell_μB": {"clean": 106.89, "with_it": 107.56}, "largest_move_of_a_slab_atom_Å": 0.11, "wavenumbers_cm-1": "32i 98 123 147 234 250 329 361 1713", "structure_Å": "Co1 0.00 0.00 1.72; C2 1.93 -2.02 1.51; O3 1.85 -2.04 2.70; Co(s) -1.17 -0.86 0.01; Co(s) 0.13 1.39 0.00; Co(s) 1.39 -0.83 0.10; Co(s) 2.61 -2.98 0.06"}}, "notes": ["In RPBE the top lies below the reactants or the products, so the barrier is only the rise to the higher of those."], "notes_on_the_results": {"doubts": ["Co(CO)* has a ligand that touches its Co only by another atom than the usual C, which is 2.40 Å away."]}, "run_times": ["a search for a fragment's poses with the learned potential PET-MAD (67 atoms): 285 s on 16 vCPUs (AMD EPYC).", "a search for a step's saddles with the learned potential PET-MAD (67 atoms): 477 s on 16 vCPUs (Intel Xeon).", "rev-vdW-DF2 search for a saddle and its ends in our DFT code, with the learned potential PET-MAD choosing the steps, 2 runs (67 atoms): 547 to 3,247 s each on 16 vCPUs (AMD EPYC, Intel Xeon).", "rev-vdW-DF2 relaxation of a slab in our DFT code (64 atoms): 82 s on 16 vCPUs (Intel Xeon).", "rev-vdW-DF2 single point on a slab in our DFT code, with a search for lower electronic states, 3 runs (64 to 67 atoms): 122 to 294 s each on 16 vCPUs (AMD EPYC, Intel Xeon).", "r²SCAN+rVV10 single point on a slab in our DFT code, with a search for lower electronic states, 2 runs (64 to 67 atoms): 241 to 674 s each on 16 vCPUs (AMD EPYC).", "optB88-vdW single point on a slab in our DFT code, with a search for lower electronic states, 2 runs (64 to 67 atoms): 204 to 277 s each on 16 vCPUs (Intel Xeon).", "RPBE single point on a slab in our DFT code, with a search for lower electronic states, 2 runs (64 to 67 atoms): 124 to 563 s each on 16 vCPUs (AMD EPYC, Intel Xeon).", "searches for saddles and their ends with a learned potential, and not DFT (67 atoms): 13 s on one shared H100.", "rev-vdW-DF2 force constants of an adsorbate by finite differences in our DFT code (67 atoms): 1,101 s on 16 vCPUs (Intel Xeon)."]}